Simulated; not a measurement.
{"step": "SiN(CH3)2* → N(CH3)2* + Si*", "face": "tetragonal MoSi₂(110)", "about": "Part of a network of reactions for the thermal atomic layer deposition of MoSi2 on itself. The slab was cut from the crystal at rev-vdW-DF2's lattice (a = 3.215, c = 7.867 Å), and is 6.8 Å thick, with its lowest 50% of atoms held and Mo and Si outermost. In rev-vdW-DF2 its surface energy is 8% above that of the lowest face that was tried, (112), at chemical potentials midway between those of the film's equilibria with its two neighbouring solids. In rev-vdW-DF2's tests of this slab with Cl, CO and an adatom, a finer k-mesh than the energies' moved an energy of adsorption by up to 0.005 eV (0.2%), a wider cell (where the site was the same) by 0.007 eV (0.3%), and more held layers by 0.04 eV (2.1%), where the percentages are of those energies' mean size. The film is taken to be this form of the crystal, though it may grow in another, or be amorphous.", "method": "Plane-wave PAW DFT in our DFT code. rev-vdW-DF2 made the structures and vibrations, from starts that learned potentials proposed, and r²SCAN+rVV10, optB88-vdW and RPBE are single points on those structures. optB88-vdW is close kin to rev-vdW-DF2, so their agreement shows little, and RPBE has no dispersion, so it binds large fragments too weakly. A star marks what is adsorbed. Each fragment is alone in its cell on a clean face, where a film that grows is crowded and rough. Energies are electronic, with no zero-point energy unless they say so. The slab is Mo28Si56, with its lowest 42 atoms held, in a cell of 1.25 nm² by 25 Å, with a dipole correction. Its k-mesh is 2×2 shifted for structures and 3×3 for energies, which are extrapolated from a Gaussian smearing of 0.2 eV. Each energy had a search for lower electronic states. rev-vdW-DF2's also tested for a magnet, and the other methods have spin only where it found one. Wavenumbers are with the slab held still, so by the reduced mass the stretch of a bond to one of its atoms is too low, by up to about half where that atom is much the lighter. Reactants and products are each at their lowest found, and apart, from runs that aren't among those timed here. Atoms count as bonded within 1.22 times the sum of their covalent radii plus 0.1 Å, and hollows of different stacking aren't told apart.", "search": "The learned potential PET-MAD began 18 scans and 40 guesses with the bonds half made, and refined the lowest, which it also tried at 24 other places. Another learned potential climbed from 32 copies of the lowest tops. DFT tried 4 of the lowest paths, and a lower one may exist. Moves between sites and conformers are taken to be faster than the step. One calculator jumped between all these structures, which is the likely cause of any warning on its trajectory's energy.", "known_errors": ["Against 15 barriers of small molecules on Ru, Rh, Ir and NiAl, derived from measurements (three are those of functionals that match molecular beams, one of them RPBE), the mean absolute error was 0.41 eV (46% of the mean size) in rev-vdW-DF2, 0.50 (55%) in r²SCAN+rVV10, 0.35 (39%) in optB88-vdW and 0.16 (18%) in RPBE. On average rev-vdW-DF2 put the 7 from the gas 0.56 eV (77%) too low, the 5 splittings on the surface 0.29 eV (31%) too low and the 3 recombinations 0.28 eV (22%) too high. In rev-vdW-DF2, 29 differences between them of over 0.2 eV (0.87 on average) were 58% off, and 86% had the right sign. So rev-vdW-DF2 missed our pass mark (0.2 eV and 25%, with differences under 50% off and 85% right in sign). RPBE met it. Trends between faces are barely tested. No measured case had a halogen, a precursor or a large ligand, or was on Mo or a silicide.", "A random 162 steps were searched again on PET-MAD alone, about three times as hard and from another seed. In rev-vdW-DF2 its top was over 0.1 eV lower (about 14% of a typical barrier) in 24, and that much higher in 11. Only 10 of the lower ones were converged saddles that lead to the products, and those were at most 0.5 eV lower.", "As a test of the program alone, VASP made r²SCAN+rVV10 single points on the same structures for 1099 steps of smaller fragments without spin. Its barriers differed from our DFT code's by a mean 0.004 eV (0.6% of their mean size), and by at most 0.03."], "outcome": "The top is a saddle that was converged on DFT's forces, with a negative curvature along its mode. DFT relaxations from its two sides gave the structures before and after it. Those could stop at 0.05 eV/Å, so either may be a shelf and no true minimum.", "top_above_the_reactants_eV": {"rev-vdW-DF2": 0.6, "r²SCAN+rVV10": 0.71, "optB88-vdW": 0.59, "RPBE": 0.61, "range": "0.12 eV, 19% of their mean size (0.12 eV without RPBE)"}, "reaction_energy_eV": {"rev-vdW-DF2": 0.02, "r²SCAN+rVV10": 0.07, "optB88-vdW": 0.01, "RPBE": -0.07, "range": "0.14 eV, of values near zero (0.06 eV without RPBE)", "signs": "differ, but only by RPBE's"}, "rates": {"about": "By transition-state theory, at kT/h over the highest in free energy of the top and the two sides, with no tunnelling, diffusion or count of equivalent paths. Where two fragments meet, a constant is per site, and is to be multiplied by both coverages. The adsorbate's atoms vibrate harmonically on a rigid slab, with imaginary modes and those under 50 cm⁻¹ raised to that, which understates the entropy of what is loosely bound.", "°C": [200, 300, 400], "forward": {"rev-vdW-DF2_zero_point_change_to_the_top_eV": -0.06, "rev-vdW-DF2_prefactor_over_the_top_at_300_°C_per_s": "1.3e+13", "log10_rate_constant_per_s": {"rev-vdW-DF2": [7.3, 8.4, 9.1], "r²SCAN+rVV10": [6.2, 7.4, 8.3], "optB88-vdW": [7.4, 8.4, 9.1], "RPBE": [7.2, 8.2, 9.0], "range": [1.2, 1.0, 0.8], "range_without_RPBE": [1.2, 1.0, 0.8]}}, "backward": {"rev-vdW-DF2_zero_point_change_to_the_top_eV": 0.0, "rev-vdW-DF2_prefactor_over_the_top_at_300_°C_per_s": "5.9e+11", "log10_rate_constant_per_s": {"rev-vdW-DF2": [5.7, 6.8, 7.5], "r²SCAN+rVV10": [5.1, 6.2, 7.0], "optB88-vdW": [5.6, 6.7, 7.4], "RPBE": [4.6, 5.9, 6.7], "range": [1.1, 0.9, 0.8], "range_without_RPBE": [0.6, 0.6, 0.5]}}}, "in_rev-vdW-DF2": {"apart": {"SiN(CH3)2*": "N to 1 Mo; Si to 2 Mo and 2 Si", "N(CH3)2*": "N to 1 Mo", "Si*": "Si to 2 Mo and 2 Si"}, "along_the_path": {"before": {"eV_against_the_top_on_the_structures_mesh": -0.51, "parting_N5–Si10_Å": 1.89, "bonded": "N to 1 Mo; Si to 2 Mo and 2 Si"}, "top": {"eV_against_the_top_on_the_structures_mesh": 0.0, "parting_N5–Si10_Å": 2.75, "bonded": "N to 1 Mo; Si to 2 Mo and 2 Si"}, "after": {"eV_against_the_top_on_the_structures_mesh": -0.02, "parting_N5–Si10_Å": 3.08, "bonded": "N to 1 Mo; Si to 2 Mo and 2 Si"}}, "at_the_top": {"bonds_to_the_slab_Å": {"N5–Mo(s)": [2.08], "Si10–Si(s)": [2.3, 2.31], "Si10–Mo(s)": [2.81, 2.98]}, "own_bonds_Å": {"C1–N5": 1.45, "N5–C6": 1.46}, "bader_charge_e": -0.15, "bader_charges_e": {"C1": 0.32, "N5": -1.02, "C6": 0.32, "Si10": 0.21}, "work_function_eV": {"clean": 4.45, "with_it": 4.23}, "d_band_centre_of_the_bonded_atoms_when_clean_eV": -0.11, "largest_move_of_a_slab_atom_Å": 0.23, "wavenumbers_cm-1": "80i 82 102 131 167 223 274 281 288 301 323 538 916 1014 1041 1072 1128 1183 1368 1385 1399 1417 1421 1435 2798 2825 2924 2928 2974 2979", "structure_Å": "C1 0.00 0.00 2.92; H2 0.22 0.00 4.00; H3 -0.09 1.04 2.58; H4 -0.99 -0.48 2.77; N5 1.03 -0.71 2.17; C6 1.53 -1.83 2.95; H7 0.80 -2.67 2.93; H8 2.48 -2.21 2.54; H9 1.70 -1.55 4.00; Si10 3.51 0.40 1.78; Mo(s) 1.21 -0.48 0.11; Si(s) 2.91 1.78 0.04; Si(s) 3.88 -1.13 0.09; Mo(s) 5.52 1.08 -0.07"}}, "run_times": ["a search for a fragment's poses with the learned potential PET-MAD (94 atoms): 704 s on 16 vCPUs (Intel Xeon).", "a search for a step's saddles with the learned potential PET-MAD (94 atoms): 1,921 s on 16 vCPUs (Intel Xeon).", "rev-vdW-DF2 search for a saddle and its ends in our DFT code, with the learned potential PET-MAD choosing the steps, 2 runs (94 atoms): 318 to 2,896 s each on 16 vCPUs (AMD EPYC).", "rev-vdW-DF2 relaxation of a slab in our DFT code (84 atoms): 23 s on 16 vCPUs (AMD EPYC).", "rev-vdW-DF2 single point on a slab in our DFT code, with a search for lower electronic states, 3 runs (84 to 94 atoms): 23 to 468 s each on 16 vCPUs (AMD EPYC, Intel Xeon).", "r²SCAN+rVV10 single point on a slab in our DFT code, with a search for lower electronic states, 2 runs (84 to 94 atoms): 89 to 359 s each on 16 vCPUs (AMD EPYC, Intel Xeon).", "optB88-vdW single point on a slab in our DFT code, with a search for lower electronic states, 2 runs (84 to 94 atoms): 34 to 47 s each on 16 vCPUs (AMD EPYC).", "RPBE single point on a slab in our DFT code, with a search for lower electronic states, 2 runs (84 to 94 atoms): 37 to 39 s each on 16 vCPUs (AMD EPYC).", "searches for saddles and their ends with a learned potential, and not DFT (94 atoms): 22 s on one shared H100.", "rev-vdW-DF2 force constants of an adsorbate by finite differences in our DFT code, 2 runs (94 atoms): 404 to 680 s each on 16 vCPUs (AMD EPYC, Intel Xeon)."]}